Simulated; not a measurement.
{"molecule": "Fe(OAc)3", "what": "How tris(acetato)iron ionises, takes up an electron and breaks into ions, in the gas", "formula": "C6H9FeO6", "ligands": {"OAc": "acetato"}, "about": "Each species is calculated as one molecule in vacuum, in its lowest form found. Molecules are chosen to fill series, and some have never been made.", "series": ["The ions of M(OAc)3, in the gas", "The ions of FeX3, in the gas", "The ions of Fe(OAc)ₙ, in the gas", "Ions by the loss of OAc from M(OAc)3, in the gas", "Ions by the loss of X from FeX3, in the gas", "Ions by the loss of OAc from Fe(OAc)ₙ, in the gas"], "method": {"program": "PySCF 2.15.1, with density fitting. Our own code converges most of its orbitals, by direct minimisation, moves the atoms, and does some of its sums in a faster order.", "structures": "Relaxed in ωB97X-D3(BJ) and def2-TZVP (def2-SVP on C and H past 12 atoms), with core potentials beyond Kr, and with diffuse s and p functions for an anion. Differences of its forces gave the harmonic vibrations. Hirshfeld's charges and spins rest on spherical, spin-restricted Hartree–Fock atoms in their ground configurations, with fractional fillings.", "search": "A neutral's shapes, conformers and spins were searched with the learned potential OrbMol-v2, and then with DFT. Each ion was relaxed in its likely spins, first in def2-SVP, from the neutral's structure, from forms that the potential proposed and, with up to 8 atoms, from stretched and bent ones. It's the lowest form that any start reached, even if its bonds changed. Other isomers weren't searched for, and may lie lower. For Fe(OAc)2⁻, a low form with other bonds that the search had passed over was then tried in ωB97M-V. Whatever its spin, such a further form is given only if, with the shared terms, it's over 0.05 eV below the first in ωB97M-V, and below it in another functional too.", "energies": "Differences of single points on those structures, with all electrons and scalar relativity (X2C), in x2c-TZVPPall with diffuse s, p and d functions (on H, x2c-TZVPall with a diffuse s). Each electronic state is the lowest found in ωB97X-D3(BJ), and the other methods start from it. Open shells are unrestricted, and so is a singlet where that was found to lower it. The main method is ωB97M-V, whose VV10 term is added after convergence, and B2GP-PLYP is a double hybrid. Each species has the spin that is lowest in ωB97M-V, unless all three other functionals put another lower. PBE0, and r²SCAN more so, tend to spread a hole or an extra electron too widely, which makes such ions too stable. An anion counts only if it holds its electron, in ωB97M-V and at its own structure, since the energy of one that doesn't depends on the basis.", "shared_terms": "Every method's value includes the same spin–orbit shift, from two-component X2C with Boettger's screening, in a split-valence basis, with 30% exact and 70% non-collinear Slater exchange, whose spin part is scaled where a transition metal's spin would otherwise change. In tests that scaling itself lowered a state by up to 0.14 eV (2% of an ionisation energy), and which states had it isn't recorded. The shift can also miss much of a degenerate level's lowering, which matters most in small radicals of heavy metals. Adiabatic values and thresholds are for 0 K, with the same unscaled zero-point energies. Vertical ones have none. An affinity is positive where the anion lies below the neutral.", "neutrals_whose_search_was_refined_in_PBE0-D3(BJ)_in_dft": ["Fe(OAc)3", "Fe(OAc)2", "OAc"]}, "checks_against_measurements": ["On 24 measured vertical ionisation energies of transition metals' compounds (d⁰ and d¹⁰ halides and oxides, metallocenes and two carbonyls), ωB97M-V is off by a mean of 0.22 eV (2.3%), which passes the limit of 5% that was set beforehand, as do its trends. It had no case like this one, so this counts as unchecked.", "On 23 measured adiabatic ionisation energies of transition metals' compounds (small oxides, carbonyls, Cp compounds and three monofluorides), ωB97M-V is off by a mean of 0.22 eV (2.9%), which passes the limit of 5% that was set beforehand, as do its trends. It had no case like this one, so this counts as unchecked.", "On 36 measured adiabatic electron affinities of transition metals' compounds (mostly oxides and carbonyls, with only two halides), ωB97M-V is off by a mean of 0.20 eV (9.8%), which passes the limit of 12% that was set beforehand, as do its trends. It had no case like this one, so this counts as unchecked.", "On 14 measured vertical detachment energies (two thirds of them of metal halides' closed-shell anions), ωB97M-V is off by a mean of 0.13 eV (2.7%), but that is too few to judge. It gave no value for 1 more. Its mean signed error is -2.0%, and its largest is 0.22 eV. Its differences between related molecules are 17% off, and 5 of the 5 that are clearly not zero have the right sign. The other methods' mean errors are PBE0-D3(BJ) 11.1% on 14, r²SCAN-D4 15.0% on 14, B2GP-PLYP-D3(BJ) 5.4% on 14, CCSD(T) 1.2% on 14.", "On 16 measured thresholds of dissociative ionisation (of halomethanes, three hydrides and three carbonyls), ωB97M-V is off by a mean of 0.25 eV (2.1%), which passes the limit of 3% that was set beforehand, as do its trends. It had no case like this one, so this counts as unchecked.", "Vertical affinities and the other thresholds have no check of their own."], "check_of_the_search": "120 of these molecules, of up to 25 atoms, were drawn at random and calculated again from other starts, with twice the search. Of 63 main-group ones, 59 kept their ionisation energies and adiabatic affinity within 0.05 eV (about 0.5% of an ionisation energy), and in 1 a value changed by over 0.2 eV or only one search found the ion. Of 57 with a transition metal, 54 kept their ionisation energies and adiabatic affinity within 0.05 eV (about 0.5% of an ionisation energy), and in none a value changed by over 0.2 eV or only one search found the ion.", "check_in_a_second_code": "Psi4 1.11 repeated ωB97M-V's single points for 56 small molecules drawn at random, from its own first guess and with no search for the electronic state. Of 99 adiabatic ionisation energies and affinities, 88 agree within 0.02 eV (about 0.2% of an ionisation energy, or 1% of an affinity), and 9 differ by over 0.1 eV. In 8 of those Psi4's total energies are the higher, as they would be if it stopped in a higher state. The median difference is 0.3 meV. ", "doubts": ["Some of these results are doubtful; see the notes after them."], "ionisation": {"vertical_ionisation_energy": {"eV": {"ωB97M-V": 10.13, "PBE0-D3(BJ)": 9.62, "r²SCAN-D4": 8.88, "B2GP-PLYP-D3(BJ)": 10.56}, "agreement": "They agree on its sign, and span 1.68 eV (17% of ωB97M-V's).", "of_which_eV": {"spin–orbit": 0.0}}, "adiabatic_ionisation_energy": {"eV": {"ωB97M-V": 9.37, "PBE0-D3(BJ)": 9.12, "r²SCAN-D4": 8.26, "B2GP-PLYP-D3(BJ)": 9.21}, "agreement": "They agree on its sign, and span 1.11 eV (12% of ωB97M-V's).", "of_which_eV": {"zero-point": 0.06, "spin–orbit": 0.0}}, "the_ion's_relaxation_from_the_neutral's_structure_in_ωB97M-V_eV": -0.81, "the_orbital_that_is_emptied_in_ωB97M-V": {"percent_on": {"O 2p": 81, "Fe 3d": 14}, "rms_radius_Å": 2.0, "without_that_electron_it_is_a": "quintet"}}, "attachment": {"vertical_electron_affinity": {"eV": {"ωB97M-V": 1.97, "PBE0-D3(BJ)": 1.75, "r²SCAN-D4": 1.44, "B2GP-PLYP-D3(BJ)": 1.97}, "agreement": "They agree on its sign, and span 0.53 eV (27% of ωB97M-V's).", "of_which_eV": {"spin–orbit": 0.0}}, "adiabatic_electron_affinity": {"eV": {"ωB97M-V": 2.62, "PBE0-D3(BJ)": 2.41, "r²SCAN-D4": 1.94, "B2GP-PLYP-D3(BJ)": 2.66}, "agreement": "They agree on its sign, and span 0.72 eV (27% of ωB97M-V's).", "of_which_eV": {"zero-point": 0.05, "spin–orbit": 0.0}}, "anion's_vertical_detachment_energy": {"eV": {"ωB97M-V": 3.44, "PBE0-D3(BJ)": 3.12, "r²SCAN-D4": 2.63, "B2GP-PLYP-D3(BJ)": 3.44}, "agreement": "They agree on its sign, and span 0.81 eV (24% of ωB97M-V's).", "of_which_eV": {"spin–orbit": 0.0}}, "the_ion's_relaxation_from_the_neutral's_structure_in_ωB97M-V_eV": -0.6, "the_extra_electron's_orbital_in_the_relaxed_anion_in_ωB97M-V": {"percent_on": {"Fe 3d": 96}, "rms_radius_Å": 0.9, "without_that_electron_it_is_a": "sextet"}}, "breaking": {"a_threshold_is": "The least energy that an electron has to bring, for two parts at rest in their lowest forms. An ion can appear later than that, since no barrier or rate of breaking is calculated, and attachment happens only at the molecule's resonances, which aren't calculated either. A negative threshold means that the step gives out energy. To break a bond into neutrals or an ion pair, an electron usually has to excite the molecule first, which can take several eV more than the energy given. Only the breaks that are listed were calculated, and another, such as one within a ligand or the loss of H2 or HX, may need less.", "breaks": [{"parts": [{"species": "Fe(OAc)2", "name": "bis(acetato)iron", "spins": {"Fe(OAc)2": "quintet", "Fe(OAc)2⁺": "sextet", "Fe(OAc)2⁻": "quartet"}, "in_ωB97M-V_eV": {"adiabatic ionisation energy": 8.29, "adiabatic electron affinity, to Fe(OAc)2⁻ (rearranged)": 0.9}, "notes": ["Fe(OAc)2⁻ has 2 stretched or broken Fe–O bonds (3.28, 3.31 Å)."]}, {"species": "OAc", "name": "the neutral radical of the acetato ligand", "spins": {"OAc": "doublet", "OAc⁺": "singlet", "OAc⁻": "singlet"}, "in_ωB97M-V_eV": {"adiabatic ionisation energy, to OAc⁺ (rearranged)": 7.61, "adiabatic electron affinity": 3.23}, "notes": ["OAc⁺ has 1 stretched or broken C–C bond (2.47 Å) and 1 new C–O contact at a bonding distance (1.56 Å).", "In the search's def2-SVP, the lowest form with the neutral's bonds is a triplet 3.3 eV higher, which may not be a minimum."]}], "thresholds": [{"bond dissociation energy at 0 K": "Fe(OAc)3 → Fe(OAc)2 + OAc", "eV": {"ωB97M-V": 2.84, "PBE0-D3(BJ)": 2.76, "r²SCAN-D4": 3.16, "B2GP-PLYP-D3(BJ)": 2.76}, "agreement": "They agree on its sign, and span 0.40 eV (14% of ωB97M-V's).", "of_which_eV": {"zero-point": -0.13, "spin–orbit": 0.0}}, {"dissociative ionisation": "e⁻ + Fe(OAc)3 → Fe(OAc)2⁺ + OAc + 2 e⁻", "eV": {"ωB97M-V": 11.13, "PBE0-D3(BJ)": 10.75, "r²SCAN-D4": 10.65, "B2GP-PLYP-D3(BJ)": 11.07}, "agreement": "They agree on its sign, and span 0.48 eV (4% of ωB97M-V's).", "of_which_eV": {"zero-point": -0.12, "spin–orbit": 0.0}, "dissociation_energy_of_Fe(OAc)3⁺_into_these_in_ωB97M-V_eV": 1.76}, {"dissociative ionisation": "e⁻ + Fe(OAc)3 → Fe(OAc)2 + OAc⁺ (rearranged) + 2 e⁻", "eV": {"ωB97M-V": 10.45, "PBE0-D3(BJ)": 10.64, "r²SCAN-D4": 11.18, "B2GP-PLYP-D3(BJ)": 10.38}, "agreement": "They agree on its sign, and span 0.80 eV (8% of ωB97M-V's).", "of_which_eV": {"zero-point": -0.04, "spin–orbit": 0.0}, "dissociation_energy_of_Fe(OAc)3⁺_into_these_in_ωB97M-V_eV": 1.08}, {"dissociative attachment": "e⁻ + Fe(OAc)3 → Fe(OAc)2⁻ (rearranged) + OAc", "eV": {"ωB97M-V": 1.95, "PBE0-D3(BJ)": 1.97, "r²SCAN-D4": 2.19, "B2GP-PLYP-D3(BJ)": 2.06}, "agreement": "They agree on its sign, and span 0.24 eV (12% of ωB97M-V's).", "of_which_eV": {"zero-point": -0.17, "spin–orbit": 0.0}, "dissociation_energy_of_Fe(OAc)3⁻_into_these_in_ωB97M-V_eV": 4.57}, {"dissociative attachment": "e⁻ + Fe(OAc)3 → Fe(OAc)2 + OAc⁻", "eV": {"ωB97M-V": -0.39, "PBE0-D3(BJ)": -0.25, "r²SCAN-D4": 0.3, "B2GP-PLYP-D3(BJ)": -0.4}, "agreement": "They disagree on its sign, and span 0.70 eV (179% of ωB97M-V's).", "of_which_eV": {"zero-point": -0.1, "spin–orbit": 0.0}, "dissociation_energy_of_Fe(OAc)3⁻_into_these_in_ωB97M-V_eV": 2.24}, {"ion pair": "e⁻ + Fe(OAc)3 → Fe(OAc)2⁺ + OAc⁻ + e⁻", "eV": {"ωB97M-V": 7.9, "PBE0-D3(BJ)": 7.73, "r²SCAN-D4": 7.78, "B2GP-PLYP-D3(BJ)": 7.91}, "agreement": "They agree on its sign, and span 0.18 eV (2% of ωB97M-V's).", "of_which_eV": {"zero-point": -0.08, "spin–orbit": 0.0}}]}], "notes": ["In ωB97M-V the lowest dissociative ionisation here is e⁻ + Fe(OAc)3 → Fe(OAc)2 + OAc⁺ (rearranged) + 2 e⁻, at 10.45 eV. Another is lower in r²SCAN-D4.", "Of the thresholds given, the lowest whose ion keeps its own bonds is e⁻ + Fe(OAc)3 → Fe(OAc)2⁺ + OAc + 2 e⁻, at 11.13 eV.", "In ωB97M-V the lowest dissociative attachment here is e⁻ + Fe(OAc)3 → Fe(OAc)2 + OAc⁻, at -0.39 eV. It's the lowest in the other methods too."]}, "structures": [{"species": "Fe(OAc)3", "spin": "sextet", "⟨S²⟩_in_ωB97M-V": 8.76, "spins_relaxed": ["doublet", "quartet", "sextet"], "in_ωB97X-D3(BJ)": {"parts": [{"part": "Fe", "count": 1, "Hirshfeld_charge_e": 0.62, "Hirshfeld_spin": 4.22}, {"part": "OAc", "count": 3, "distances_Å": {"Fe–O": [2.047, 2.048]}, "Hirshfeld_charge_e": -0.21, "Hirshfeld_spin": 0.26}], "angles_degrees": {"O–Fe–O": [64, 99, 100, 101, 102, 155]}, "zero_point_energy_eV": 4.217, "atoms_Å": "Fe 0.000 0.000 0.000; O 1.109 -0.177 1.712; C 0.095 -0.675 2.299; C 0.167 -1.136 3.723; O -0.974 -0.793 1.617; H 0.915 -0.554 4.276; H 0.478 -2.193 3.720; H -0.821 -1.067 4.197; O 0.487 -1.726 -0.980; C 1.385 -1.092 -1.625; C 2.224 -1.780 -2.658; O 1.520 0.147 -1.368; H 3.078 -1.154 -2.944; H 1.595 -1.971 -3.541; H 2.562 -2.752 -2.272; O -1.614 0.575 -1.119; C -1.482 1.761 -0.672; C -2.436 2.849 -1.061; O -0.525 1.975 0.141; H -2.802 2.686 -2.083; H -1.958 3.832 -0.961; H -3.297 2.805 -0.375"}}, {"species": "Fe(OAc)3⁺", "spin": "triplet", "⟨S²⟩_in_ωB97M-V": 2.07, "spins_relaxed": ["singlet", "triplet", "quintet", "septet"], "electronic_energies_of_other_low_spins_over_this_one_eV": {"septet": {"ωB97M-V": 0.31, "PBE0-D3(BJ)": 0.3, "r²SCAN-D4": 1.1, "B2GP-PLYP-D3(BJ)": 0.51}, "quintet": {"ωB97M-V": 0.51, "PBE0-D3(BJ)": 0.49, "r²SCAN-D4": 1.1, "B2GP-PLYP-D3(BJ)": 0.71, "note": "This is a mixture of spins (⟨S²⟩ is 6.95 in ωB97M-V), so the pure quintet's gap may differ much."}}, "starts_relaxed": {"by the learned potential": 88, "by DFT": 8}, "in_ωB97X-D3(BJ)": {"parts": [{"part": "Fe", "count": 1, "Hirshfeld_charge_e": 0.53, "Hirshfeld_spin": 2.0}, {"part": "OAc", "count": 1, "distances_Å": {"Fe–O": [1.873, 1.873]}, "Hirshfeld_charge_e": 0.17, "Hirshfeld_spin": 0.0}, {"part": "OAc", "count": 2, "distances_Å": {"Fe–O": [1.853, 1.924]}, "Hirshfeld_charge_e": 0.15, "Hirshfeld_spin": 0.0}], "angles_degrees": {"O–Fe–O": [69, 70, 90, 96, 97, 98, 100, 101, 161, 165]}, "zero_point_energy_eV": 4.274, "atoms_Å": "Fe 0.000 0.000 0.000; O 1.100 -0.212 1.500; C 0.083 -0.644 2.161; C 0.147 -1.100 3.565; O -0.989 -0.660 1.448; H 0.944 -0.566 4.099; H 0.393 -2.176 3.552; H -0.829 -0.970 4.051; O 0.488 -1.595 -0.808; C 1.307 -0.964 -1.597; C 2.115 -1.652 -2.626; O 1.306 0.287 -1.384; H 2.861 -0.965 -3.045; H 1.434 -1.996 -3.421; H 2.594 -2.538 -2.185; O -1.402 0.482 -1.227; C -1.398 1.647 -0.722; C -2.300 2.749 -1.118; O -0.511 1.767 0.221; H -2.734 2.548 -2.106; H -1.752 3.701 -1.105; H -3.109 2.808 -0.371"}}, {"species": "Fe(OAc)3⁻", "spin": "quintet", "⟨S²⟩_in_ωB97M-V": 6.01, "spins_relaxed": ["singlet", "triplet", "quintet"], "starts_relaxed": {"by the learned potential": 40, "by DFT": 4}, "in_ωB97X-D3(BJ)": {"parts": [{"part": "Fe", "count": 1, "Hirshfeld_charge_e": 0.41, "Hirshfeld_spin": 3.69}, {"part": "OAc", "count": 1, "distances_Å": {"Fe–O": [2.198, 2.203]}, "Hirshfeld_charge_e": -0.48, "Hirshfeld_spin": 0.1}, {"part": "OAc", "count": 2, "distances_Å": {"Fe–O": [2.087, 2.331]}, "Hirshfeld_charge_e": -0.47, "Hirshfeld_spin": 0.1}], "angles_degrees": {"O–Fe–O": [60, 91, 100, 101, 102, 107, 153, 156, 157]}, "zero_point_energy_eV": 4.163, "atoms_Å": "Fe 0.000 0.000 0.000; O -0.697 0.605 -2.000; C -1.846 0.171 -1.701; C -2.979 0.320 -2.704; O -2.090 -0.358 -0.579; H -2.586 0.390 -3.728; H -3.523 1.251 -2.474; H -3.684 -0.518 -2.614; O 1.893 1.274 0.478; C 1.078 2.035 1.046; C 1.558 3.284 1.765; O -0.175 1.789 1.060; H 1.420 3.143 2.849; H 2.619 3.474 1.554; H 0.947 4.148 1.462; O 0.891 -1.844 -0.387; C 0.934 -2.195 0.840; C 1.563 -3.540 1.164; O 0.487 -1.464 1.751; H 1.101 -4.324 0.545; H 1.448 -3.780 2.229; H 2.634 -3.502 0.907"}}], "notes_on_the_results": {"doubts": ["In the reference determinant of B2GP-PLYP-D3(BJ), Fe(OAc)3⁺ is a mixture of spins (⟨S²⟩ is 2.27, against 2.00 for a pure triplet), which makes B2GP-PLYP-D3(BJ) less sure.", "In the reference determinant of B2GP-PLYP-D3(BJ), Fe(OAc)2⁻ is a mixture of spins (⟨S²⟩ is 4.25, against 3.75 for a pure quartet), which makes B2GP-PLYP-D3(BJ) less sure.", "In the reference determinant of B2GP-PLYP-D3(BJ), Fe(OAc)3⁺ at the neutral's structure is a mixture of spins (⟨S²⟩ is 6.89, against 6.00 for a pure quintet), which makes B2GP-PLYP-D3(BJ) less sure."]}, "run_times": ["ωB97X-D3(BJ) relaxations of a neutral species, with its vibrations, and its single points in four functionals and with spin–orbit coupling, and its ions at that structure, its Hartree–Fock orbitals and its dipole in small fields, in PySCF (22 atoms): 4,027 s on 16 vCPUs (AMD EPYC).", "search over the ions' shapes, conformers and spins, with the learned potential OrbMol-v2, 3 runs (7 to 22 atoms): 53 to 298 s each on 4 vCPUs (AMD EPYC).", "ωB97X-D3(BJ) relaxations of a cation, with its vibrations, and its single points in four functionals and with spin–orbit coupling, in PySCF (22 atoms): 6,308 s on 16 vCPUs (AMD EPYC).", "ωB97X-D3(BJ) relaxations of an anion, with its vibrations, and its single points in four functionals and with spin–orbit coupling, in PySCF (22 atoms): 3,847 s on 16 vCPUs (AMD EPYC).", "ωB97X-D3(BJ) relaxations of a neutral species, with its vibrations, and its single points in four functionals and with spin–orbit coupling, and its ions at that structure, its Hartree–Fock orbitals and its dipole in small fields, in PySCF (15 atoms): 2,078 s on 8 vCPUs (AMD EPYC).", "ωB97X-D3(BJ) relaxations of a cation, with its vibrations, and its single points in four functionals and with spin–orbit coupling, in PySCF (15 atoms): 2,651 s on 8 vCPUs (AMD EPYC).", "ωB97X-D3(BJ) relaxations of an anion, with its vibrations, and its single points in four functionals and with spin–orbit coupling, in PySCF (15 atoms): 4,841 s on 8 vCPUs (AMD EPYC).", "ωB97X-D3(BJ) relaxations of an anion, with a single point in ωB97M-V, in PySCF (15 atoms): 176 s on 8 vCPUs (AMD EPYC).", "ωB97X-D3(BJ) relaxations of a neutral species, with its vibrations, and its single points in four functionals and with spin–orbit coupling, and its ions at that structure, its Hartree–Fock orbitals and its dipole in small fields, in PySCF (7 atoms): 346 s on 4 vCPUs (AMD EPYC).", "ωB97X-D3(BJ) relaxations of a cation, with its vibrations, and its single points in four functionals and with spin–orbit coupling, in PySCF (7 atoms): 206 s on 4 vCPUs (AMD EPYC).", "ωB97X-D3(BJ) relaxations of an anion, with its vibrations, and its single points in four functionals and with spin–orbit coupling, in PySCF (7 atoms): 265 s on 4 vCPUs (AMD EPYC)."]}